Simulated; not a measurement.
{"formula": "Tm(SO4)(OH)", "space_group": "P2_1/c", "property": "orbital make-up of the electronic states", "method": {"name": "r²SCAN, with Löwdin's projections of the states", "program": "our DFT code", "known_error": "In our tests on 61 crystals, our DFT code and VASP agreed within 0.05 eV on a centre and 1 point on a share nine times in ten, but another choice of orbitals often changes a share by 10 to 60% of itself, and typically moves a centre by 0.1 eV, or by 0.3 for an early metal's d and 0.7 for a metal's p."}, "notes": ["Our DFT code projects the states on free atoms' orbitals, made orthogonal by Löwdin's method, and our own script averages over energy, so counts and shares are approximate.", "A shell's centre is the mean energy of the middle 80% of its filled states, over all its element's atoms, and its marks are the means around their 10% and 90% points. Its count includes its share of the bonds, so a formally empty shell has one too.", "What a shell has below the lowest energy that is counted, as in the 2s bands of N, O and F, is left out, so its count can be short.", "Energies are from the valence-band top, and states are counted down to −12 eV. A shell may have gaps between its marks, so its centre is a mean and needn't be a level. Weight in a distant band can pull a mark far out, and the centre too.", "The shares of the highest filled and the lowest empty state are means over any states that are degenerate with them. Those within 0.3 eV can differ, since a flatter band nearby can outweigh that state.", "The rest of the states lies in shells that aren't named, such as most elements' outer s, or in no orbital, as between the atoms. At the lowest empty state it is so large that the named shells are a poor description. Most metals' empty p shells aren't projected on, so their neighbours' counts and shares take in part of that weight.", "The d shell of Tm is wide enough to take in part of the neighbours' states, so its weight in the filled states can be too high.", "The remaining notes are on the crystal's structure and ground state.", "Tm is calculated as trivalent, with its 4f electrons held in the core, so their moment and levels are left out. Its PAW file is pslibrary's, regenerated with an added f projector that was set by agreement with VASP.", "Tm's empty 4f level may really lie below the conduction band, and narrow the gap.", "The gap in r²SCAN is usually too narrow, unless a real 4f level lies inside it."], "values": {"filled_shells": {"Tm 5d": {"electrons_per_atom": 1.2, "centre_eV": -3.77, "lower_mark_eV": -7.6, "upper_mark_eV": -1.1}, "H 1s": {"electrons_per_atom": 0.3, "centre_eV": -5.2, "lower_mark_eV": -6.5, "upper_mark_eV": -3.7}, "S 3p": {"electrons_per_atom": 1.2, "centre_eV": -6.26, "lower_mark_eV": -6.9, "upper_mark_eV": -3.7}, "O 2p": {"electrons_per_atom": 4.9, "centre_eV": -2.78, "lower_mark_eV": -6.7, "upper_mark_eV": -0.4}}, "shares_within_0.3_eV_of_the_valence_band_top_percent": {"O 2p": 98, "Tm 5d": 1, "the rest": 1}, "shares_within_0.3_eV_of_the_conduction_band_bottom_percent": {"Tm 5d": 71, "O 2p": 6, "S 3p": 5, "H 1s": 4, "the rest": 14}, "shares_of_the_highest_filled_state_percent": {"O 2p": 98, "Tm 5d": 1, "the rest": 1}, "shares_of_the_lowest_empty_state_percent": {"Tm 5d": 35, "H 1s": 7, "O 2p": 4, "S 3p": 2, "the rest": 52}}, "structure": {"cell": {"a": 7.862, "b": 10.849, "c": 10.793, "beta": 132.26}, "sites": [["Tm", "4e", 0.214, 0.0624, 0.3725], ["Tm", "4e", 0.2781, 0.5731, 0.5905], ["H", "4e", 0.0411, 0.1186, 0.8775], ["H", "4e", 0.448, 0.5866, 0.1416], ["S", "4e", 0.1347, 0.1688, 0.6357], ["S", "4e", 0.4117, 0.6923, 0.3673], ["O", "4e", 0.0311, 0.5432, 0.6305], ["O", "4e", 0.0497, 0.593, 0.9007], ["O", "4e", 0.1003, 0.2009, 0.1602], ["O", "4e", 0.1231, 0.1696, 0.494], ["O", "4e", 0.2333, 0.6275, 0.354], ["O", "4e", 0.3166, 0.7421, 0.2041], ["O", "4e", 0.3579, 0.1214, 0.7849], ["O", "4e", 0.4037, 0.1054, 0.0741], ["O", "4e", 0.4858, 0.011, 0.358], ["O", "4e", 0.5004, 0.7053, 0.9858]], "relaxed_in": "r²SCAN", "starting_structure": "a measured one from the Crystallography Open Database"}, "ground_state": {"method": "r²SCAN", "program": "our DFT code", "energy_above_hull_meV_per_atom": 0, "magnetic_order_without_4f_moments": "none"}, "run_times": {"this_property": ["Our DFT code, r²SCAN single point with density of states (64 atoms, 48 k-points, 245-point k-mesh for the density of states): 2.5 min on 16 vCPUs (AMD EPYC)."]}}